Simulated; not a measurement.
{"formula": "BaCaPt2Sn2", "space_group": "P-3m1", "property": "optical response and colour of a metal", "method": {"name": "r²SCAN", "program": "dft", "known_error": "In our tests on 21 metals, its reflectance near 633 nm missed the measured one by 4 percentage points in the median, but by 19 to 28 in copper, TiN and AuAl₂, and in an earlier test by 38 in VN."}, "notes": ["The spectrum is that of independent particles, without local fields or spin–orbit coupling. The free electrons' damping isn't calculated, but taken as 0.1 eV. The transitions between bands are smeared by 0.1 eV, and their lifetimes, which would smooth peaks and dips, are left out.", "A reflectance is a flat surface's at normal incidence, and the colour is that of its mirror reflection in daylight. They and ε are means over polarisations. The film is free-standing and has that mean ε, and the sunlight is AM1.5G. The sphere is far smaller than the wavelength, and a value for a range is a mean over photon energy. The dip is the lowest clear local minimum from 390 to 750 nm, and its place is only rough.", "The lowest plasmon is taken as the first energy at which ε₁ rises through zero with an ε₂ under 2, or under 5 if that zero is sharp. The strongest peak of energy loss can lie far higher. Over 8 eV ε₁ often grazes zero, so the plasmon can be many eV wide, and another zero could have counted. Its energy hasn't been tested against measurement."], "structure": {"cell": {"a": 4.737, "c": 7.97}, "sites": [["Ba", "1a", 0, 0, 0], ["Ca", "1b", 0, 0, 0.5], ["Pt", "2d", "1/3", "2/3", 0.3153], ["Sn", "2d", "1/3", "2/3", 0.6911]], "relaxed_in": "r²SCAN", "starting_structure": "a calculated one from the Alexandria database"}, "values": {"unscreened_plasma_energy_of_free_electrons_eV": 4.26, "least_unscreened_plasma_energy_over_polarisations_eV": 1.68, "polarisation_of_plasmon_and_onset": "across c", "lowest_plasmon_eV": 11.0, "interband_onset_eV": null, "reflectance_percent": {"450 nm": 49, "550 nm": 47, "633 nm": 49, "650 nm": 55}, "permittivity_at_633_nm": {"ε1": 3.1, "ε2": 7.8}, "dip_in_reflectance": {"wavelength_nm": 600, "reflectance_percent": 40}, "interband_ε2": {"0.5 eV": 18, "0.75 eV": 16, "1 eV": 15, "1.25 eV": 18, "1.5 eV": 11, "2 eV": 8.0, "3 eV": 6.6, "5 eV": 6.6}, "colour_CIELAB": {"L*": 74, "a*": -2, "b*": -3, "C*": 3}, "sunlight_absorbed_by_an_opaque_piece_percent": 47, "daylight_through_a_10_nm_film_percent": 33, "width_of_hyperbolic_range_eV": 0.06, "absorption_of_a_small_sphere_in_water_um2_per_um3": {"400 to 700 nm": 26, "700 to 1350 nm": 6.0}, "mean_interband_ε2_from_800_to_2500_nm": 16}, "ground_state": {"method": "r²SCAN", "program": "dft", "energy_above_hull_meV_per_atom": 70, "magnetic_order": "none"}, "notes_on_the_results": {"notes": ["The free electrons' plasma energy is 4.26 eV (5.1 across c and 1.7 along c). The plasmon is given for light polarised across c, where the crystal conducts best. That polarisation's ε₁ first rises through zero at 2.08 eV, but with an ε₂ of 7.4 that is too damped to count as a plasmon. The lowest zero that is sharp, or has little loss, is the plasmon at 11.00 eV.", "Up to 8 eV, the mean ε₂ of the transitions between bands has local peaks of 16 at 2.4 eV, 9.6 at 4.5 eV and 4.8 at 7.1 eV. For light polarised across c, the ε₂ of the transitions between bands is already over 1 at 0.3 eV, the lowest energy that is looked at, so no onset is given. A clear window, in which it stays under 1 just above the plasmon, is looked for only where the plasmon lies under 5 eV.", "At 633 nm, by axis, ε is −3.9 + 5.8i across c and 17 + 12i along c. Depending on the polarisation, it reflects 53% across c and 43% along c, a contrast of 10 points.", "Between 0.5 and 5 eV, a small sphere of it in water absorbs with its most prominent peak at 3.04 eV, where its cross-section for each volume is 45 μm² per μm³ and ε is −0.69 + 4.9i for the polarisation that absorbs most. By 5 eV that cross-section has risen further, to 69. The sphere's plasmon needs ε₁ near −3.5 and a small ε₂.", "From 1.83 eV to 1.89 eV the crystal is hyperbolic: ε₁ is negative for one polarisation and positive for another, and in both larger in size than ε₂. The loss matters least at 1.88 eV, where ε is −7.4 + 7.0i across c and 16 + 10i along c. Its lower end is set by the negative ε₁, and just beyond it ε is −9.3 + 9.6i across c. Its upper end is set by the negative ε₁, and just beyond it ε is −6.5 + 6.6i across c."]}, "run_times": {"this_property": ["r²SCAN single point with independent-particle optics (6 atoms, 450 k-points, 107 bands, k·p interpolation between the k-points): 58 s on 4 vCPUs (AMD EPYC)."]}}